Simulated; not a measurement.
{"formula": "V(PO4)(OH)", "space_group": "C2/c", "property": "relaxed structure and formation energy", "method": {"name": "r²SCAN+U (U = 1 eV on V)", "program": "dft", "known_error": "On oxides and halides with a U in our tests, it missed measured formation enthalpies by 0.03 eV per atom and volumes by 1% on average. Its competing phases and elements may have used any of our builds. Put on one zero, their energies agreed within 0.13 meV per atom in nine of ten, but about one magnetic run in fifty ended in another state."}, "notes": ["The hull is built from a list of measured and predicted phases of these elements, in the same method. Most of those were relaxed by a learned potential and then loosely by DFT, which in a few left the potential's cell as it was.", "The energies of the metals with a U, and of O₂, F₂ and Cl₂, each have a shift that is fitted to measured formation enthalpies.", "A label such as O1 counts that element's sites, in the structure's order.", "The formation energy is relative to V's fitted energy, H₂ molecules, black P (measured enthalpies usually start from red P or else from white P, which lies higher) and O₂'s fitted energy.", "In our tests on six oxides and oxyhalides of Ti or V with one d electron, the gap in r²SCAN with a U was 0.1 to 0.7 eV too narrow in three, but about 0.8 too wide in the three whose measured gaps are only 0.1 to 0.2 eV.", "r²SCAN+U can choose the wrong magnetic order, or give one to a crystal that really has none.", "A U can give moments to a compound with one d electron that really has none, as it does the metal SrVO₃, and VO₂, whose ions really pair."], "caution": "Some of these results are doubtful; see the notes after them.", "values": {"formation_energy_eV_per_atom": -2.243, "energy_above_hull_meV_per_atom": 0, "band_gap_eV": 1.24, "gap_is_direct": true, "least_direct_gap_eV": 1.24, "density_g_per_cm3": 3.3, "volume_Å3_per_atom": 10.24, "magnetic_order": "ferromagnetic", "kind_of_order_is_decided_in_this_method": false, "net_moment_μB_per_formula_unit": 1.0, "dimensions_of_bonding": 3, "is_polar": false, "nearest_neighbours_Å": {"H–O": 0.97, "P–O": 1.53, "V–O": 1.88}, "neighbours": {"V": "6 O (2 at 1.88, 2 at 1.92 and 2 at 1.96 Å) [VO₆ octahedron]", "H": "1 O at 0.97 Å, facing 2 O at 2.27 Å (O–H···O 148°)", "P": "4 O (2 at 1.53 and 2 at 1.54 Å)", "O1": "1 H at 0.97 Å and 2 V at 1.96 Å (V–O–V 140°)", "O2": "1 P at 1.54 Å and 1 V at 1.88 Å (P–O–V 141°)", "O3": "1 P at 1.53 Å and 1 V at 1.92 Å (P–O–V 141°)"}, "shortest_distances_of_other_pairs_Å": {"V–V": 3.68}, "lowest_mixture_of_other_formulas": [{"formula": "VPO4·H2O", "space_group": "C2/c", "share_of_atoms": 0.562, "formation_energy_eV_per_atom": -2.11, "structure_is_by_analogy": true}, {"formula": "VO(PO4)", "space_group": "P4/n", "share_of_atoms": 0.438, "formation_energy_eV_per_atom": -2.397, "structure_is_from": "the Materials Project"}], "energy_above_that_mixture_meV_per_atom": -8}, "structure": {"cell": {"a": 7.215, "b": 7.187, "c": 7.195, "beta": 118.56}, "sites": [["V", "4c", 0.25, 0.25, 0], ["H", "4e", 0, 0.5208, 0.25], ["P", "4e", 0, 0.1229, 0.25], ["O", "4e", 0, 0.6562, 0.25], ["O", "8f", 0.1005, 0.2539, 0.1539], ["O", "8f", 0.1706, 0.0048, 0.4243]], "relaxed_in": "r²SCAN+U (U = 1 eV on V)", "before_relaxation": {"source": "a calculated one from the Open Quantum Materials Database", "space_group": "P-1", "cell": {"a": 4.974, "b": 5.081, "c": 7.142, "alpha": 106.73, "beta": 109.34, "gamma": 96.14}, "sites": [["V", "1a", 0, 0, 0], ["V", "1b", 0, 0, 0.5], ["H", "2i", 0.2807, 0.8137, 0.28], ["P", "2i", 0.3251, 0.6283, 0.7623], ["O", "2i", 0.1094, 0.6563, 0.8742], ["O", "2i", 0.1391, 0.9361, 0.2693], ["O", "2i", 0.2491, 0.7539, 0.5837], ["O", "2i", 0.3297, 0.3137, 0.6678], ["O", "2i", 0.3669, 0.2234, 0.0708]]}}, "notes_on_the_results": {"notes": ["DFT reaches this structure both by itself and after a learned potential has taken the relaxation's first steps. No distortion of lower symmetry was looked for, except any that an order of spins or orbitals brings, so the crystal may be unstable against one.", "The crystal's relaxation began in space group P-1 with 16 atoms in the primitive cell, and ended within 0.03 Å of the higher symmetry of space group C2/c.", "Through its 6 O, V shares corners with 2 V (V–O–V 140°) and 4 P. Through its 4 O, P shares corners with 4 V.", "Another structure of this formula, one from OQMD in space group P-1, is level with the crystal, and has nearly the same volume.", "The magnetic order is undecided, since the lowest states are too close to rank with confidence.", "The gap depends on the order: in r²SCAN+U and on the same k-points, another state, with opposed spins and no net moment, has a gap that is 0.08 eV wider.", "Occupations of the d shells' natural orbitals, out of 1 for each spin, with U = 1 eV on V: V, majority 0.98, 0.34, 0.28, 0.23, 0.21 and minority 0.29, 0.27, 0.18, 0.16, 0.08.", "The electrons with a U may settle in several states, and this is the lowest that a search found in this cell.", "The band gap is direct, at the zone-boundary point k = (0.5, 0.5, −0.5). Both edges of the gap belong to the majority spin. The valence bands are as high at a point near k = (0.03, 0.59, −0.03), to within 0.01 eV. Here k is in the reciprocal axes of the conventional cell."]}, "run_times": {"relaxation_and_ground_state": ["The learned potential PET-OMat, first guess at the structure, which DFT may not use (16 atoms): 14 s on 4 vCPUs (AMD EPYC).", "r²SCAN+U single point, 20 runs (spin-polarised): from 7 s (16 atoms, 144 k-points, light settings) to 76 s (32 atoms, 144 k-points) on 16 vCPUs, summing to 5.6 min.", "r²SCAN+U single point, 10 runs (16 atoms, light settings): from 10 s (48 k-points) to 23 s (48 k-points, spin-polarised) on 4 vCPUs (Intel Xeon), summing to 2.8 min.", "r²SCAN+U search for the lowest filling of the orbitals, 3 runs (16 atoms, 18 k-points, spin-polarised, light settings): 17 to 53 s each on 4 vCPUs (Intel Xeon), summing to 1.9 min.", "r²SCAN+U relaxation, 11 runs (spin-polarised): from 11 s (16 atoms, 72 k-points, 2 steps) to 90 s (32 atoms, 144 k-points, 2 steps) on 16 vCPUs, summing to 7.0 min.", "r²SCAN+U single point with band energies, 3 runs (16 atoms, 288 k-points, spin-polarised): from 26 s (bands at 30 k-points) to 40 s (bands at 60 k-points) on 16 vCPUs (Intel Xeon), summing to 96 s.", "Together these used 4.1 vCPU-hours."]}}